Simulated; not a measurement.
{"material": "amorphous SiO₂/largely crystalline HfO₂ with an oxide layer of V, at 10.9×10¹⁴ cations/cm²", "family": "thinner and thicker dipole layers between amorphous silica and largely crystalline hafnia", "design": {"dopant": "V", "codopant": null, "share": 50, "cations": 12}, "added_cations_1e14_per_cm2": {"V": 10.88}, "method": "Learned potentials made this structure. NEP89 quenched the two films, and PET-MAD relaxed them, and then, with every mass set to 25 u, melted the middle of the stack at 5000 K, held it at 3200 K for 4.5 ps, cooled it to 1400 K in 9 ps and then to 100 K, and relaxed it. r²SCAN at 500 eV (PAW, Γ point, dipole correction) then relaxed it for up to 12 steps, towards 0.12 eV/Å. Atoms tagged 0 stayed where the potentials put them, and those tagged 2 moved as one body. The undoped stacks' and crystalline oxides' values were calculated beforehand in the DFT code, with the same PAW files. A threshold shift is the vacuum step of a blank, which is the same stack with a layer of HfO₂, less this stack's. Each film's order is measured by the strongest Bragg peak of its outermost 12 cations, which is 1 in a perfect crystal. With only that many atoms, even a glass has a sizeable peak by chance. They are mostly atoms that are held during the melt, so either film can be less ordered nearer the layer. A cell counts only if a chain of bonds to oxygen joins the silica to the hafnia. By our own rule, a bond is within 1.25 times the sum of two covalent radii, or 3.1 Å for Ag, Cd, Hg, Tl, Pb, Bi and Po. This test wasn't applied to the blank's cells, or to those of the check against measurements. The blank's layer has as many cations as this one. What HSE06 adds to the blank is taken from a blank with eight.", "check_against_measurements": "At this dose the method failed its check. With La, Al and Y, mean shifts from the blank were 0.37 V off, where predicting no shift gives 0.29, though the three came out in the measured order. From the stack with no layer, which wasn't the check's zero, they were 0.20 V off. The measured values were interpolated or scaled from other doses, and the other elements and quantities are unchecked at this one. No measured shift was compared for V.", "limits": "There is no silicon channel, gate metal or fixed charge, and the layer was put at the interface by hand. The potentials have no explicit long-range electrostatics. PET-MAD's energies favour large dipoles more than r²SCAN's do, so it probably exaggerates differences between layers. The slab's free faces can set its gap. The melt's height is fixed by an assumed volume for each oxide, which the added thickness mostly repeats.", "zero_of_the_shifts": "The blank only adds HfO₂ to HfO₂, which should shift nothing, yet its vacuum step lies 0.41 ± 0.05 V from that of the stack with no layer, for an unknown cause. So the zero of these shifts is unsure by about that much, and those from the blank were mostly more negative than the measured ones.", "threshold_shift_of_all_cells_V": {"mean": -0.652, "standard_error": 0.079, "cells": 111, "mean_from_the_stack_with_no_layer": -0.259}, "r2SCAN": {"vacuum_step_hafnia_less_silica_eV": -0.941, "slab_gap_eV": 1.463, "highest_filled_state_shares": {"O": 0.95, "Si": 0.0, "Hf": 0.05, "V": 0.0}, "lowest_empty_state_shares": {"O": 0.23, "Si": 0.02, "Hf": 0.02, "V": 0.74}, "threshold_shift_V": 0.847, "largest_force_left_eV_per_angstrom": 0.09, "dopants": {"V": {"effective_coordination_number": 3.78, "oxygen_bond_angstrom": 1.714, "share_of_its_oxygens_on_Si": 0.2, "share_of_its_oxygens_on_Hf": 0.59}}, "strongest_Bragg_peak_of_the_outermost": {"Hf": 1.0, "Si": 0.62}, "fewest_bonds_to_cut_to_part_the_films": 6, "Si_O_Si_bridges": 43, "oxygens_on_one_Si": 10, "O_O_bonds": 0}, "HSE06_on_that_structure": {"vacuum_step_hafnia_less_silica_eV": -0.957, "slab_gap_eV": 2.61}, "structure_from_the_learned_potentials": {"cell_angstrom": [10.5, 10.5, 32.0], "elements": "O O O O Si O O Si O O O Si O O Si O O Si O O O O O O O O O O Si O Si O Si O O Si O Si O O O O Si O Si O O Si O O Si Si Si O O Si O O O O O Si Si O Si Si O Si Si Si O O O O O O O O O O O Hf Hf O Hf Hf O O O O O O O O O O O O O Hf O Hf O Hf O O O Hf O O O O Hf O O O O O Hf O Hf O Hf Hf Hf Hf Hf Hf Hf Hf O O O Hf Hf O O Hf O O O Hf O Hf O O O V V O O O V O O V O O V V O O O O O O O V O O O O O O V O O O O O V V V O V O", "tags": "101111010100111100110011010010011000100010010101010101110000000101001001112111112221212111222121222222121211122211112212112111112122122222221112111111111111111111111111111111111111111111", "positions_angstrom": [[1.179, 2.227, 9.778], [8.316, 8.392, 5.638], [5.242, 3.273, 11.701], [1.484, 0.508, 12.682], [2.732, 0.587, 13.704], [9.101, 5.245, 12.596], [6.318, 6.711, 5.46], [4.728, 1.77, 11.532], [1.421, 1.264, 5.713], [6.12, 10.247, 15.139], [6.534, 1.057, 6.138], [5.37, 5.598, 6.151], [3.812, 1.729, 10.153], [4.433, 5.124, 9.811], [8.357, 8.993, 11.753], [6.462, 9.608, 17.951], [9.181, 1.003, 5.78], [1.27, 0.757, 9.01], [7.492, 9.802, 12.885], [2.616, 1.738, 14.882], [0.269, 9.429, 5.914], [5.67, 9.144, 5.946], [7.974, 7.486, 12.184], [3.135, 7.368, 9.293], [2.613, 5.385, 7.754], [6.78, 5.269, 11.22], [7.86, 4.992, 8.316], [8.038, 2.604, 7.496], [5.232, 4.82, 11.198], [3.978, 0.631, 5.914], [2.709, 4.539, 6.37], [8.968, 6.237, 10.145], [3.67, 8.172, 10.586], [3.137, 3.019, 6.667], [5.168, 0.045, 8.212], [8.206, 8.943, 8.538], [0.991, 10.173, 10.173], [0.126, 0.5, 6.297], [1.202, 4.577, 5.778], [2.591, 0.856, 8.084], [4.034, 1.103, 12.844], [9.595, 8.329, 7.96], [6.825, 8.054, 6.221], [3.674, 9.689, 10.143], [2.78, 1.459, 6.582], [5.783, 0.666, 10.854], [8.992, 4.563, 5.976], [8.153, 6.037, 11.529], [10.44, 6.802, 5.986], [9.943, 1.473, 11.48], [10.389, 5.257, 6.459], [0.338, 0.123, 11.624], [3.793, 6.082, 8.595], [9.907, 9.384, 12.081], [9.498, 3.684, 10.116], [6.74, 9.125, 14.144], [3.939, 5.173, 5.482], [8.042, 10.459, 7.973], [7.034, 8.044, 7.85], [0.086, 0.824, 7.909], [4.993, 6.322, 7.552], [9.786, 8.22, 6.344], [7.77, 4.099, 6.966], [8.108, 9.107, 10.15], [9.235, 4.966, 9.185], [4.64, 0.382, 9.678], [6.305, 4.276, 6.308], [5.329, 0.082, 6.589], [0.15, 2.826, 10.882], [7.97, 1.132, 6.861], [10.423, 5.112, 8.093], [2.88, 7.964, 12.04], [8.61, 5.788, 16.561], [8.082, 1.944, 20.596], [5.716, 7.052, 26.486], [10.19, 5.805, 21.875], [6.918, 3.633, 22.322], [7.45, 6.123, 21.956], [2.259, 5.003, 20.905], [0.329, 6.243, 18.179], [8.479, 1.8, 24.724], [1.759, 8.797, 26.113], [4.345, 0.049, 25.013], [5.795, 7.57, 20.043], [9.592, 3.55, 25.013], [9.574, 2.261, 18.873], [5.757, 5.295, 24.53], [9.119, 4.239, 19.598], [4.1, 10.2, 22.941], [4.822, 7.164, 22.853], [8.158, 7.046, 26.539], [2.906, 0.048, 26.537], [3.23, 5.299, 24.725], [4.934, 5.179, 20.477], [0.465, 7.05, 26.485], [4.285, 3.803, 22.762], [5.716, 3.548, 26.488], [0.508, 8.796, 24.528], [2.906, 3.548, 26.54], [1.758, 5.298, 26.112], [8.157, 0.048, 26.537], [7.011, 8.797, 26.114], [5.994, 5.797, 15.441], [1.759, 1.796, 26.113], [3.419, 8.548, 21.137], [0.507, 5.299, 24.526], [9.248, 0.477, 22.868], [2.394, 9.056, 22.683], [5.161, 2.649, 16.146], [3.229, 1.799, 24.724], [8.481, 8.797, 24.724], [8.478, 5.299, 24.723], [1.666, 8.011, 14.98], [5.582, 2.013, 18.834], [7.754, 9.149, 20.238], [1.048, 7.529, 20.232], [8.157, 3.55, 26.54], [5.757, 1.79, 24.531], [5.716, 5.407, 22.437], [0.506, 1.789, 24.529], [8.604, 4.592, 21.518], [1.349, 10.493, 22.044], [7.009, 1.796, 26.115], [5.223, 9.045, 21.737], [1.673, 7.988, 18.332], [0.308, 1.61, 22.247], [4.058, 6.166, 16.348], [3.482, 0.775, 19.067], [4.344, 3.549, 25.017], [7.588, 1.718, 22.645], [2.906, 7.048, 26.538], [5.757, 8.796, 24.53], [8.467, 6.579, 19.377], [9.595, 0.049, 25.011], [7.009, 5.298, 26.115], [3.229, 8.798, 24.723], [0.466, 3.55, 26.482], [4.344, 7.05, 25.014], [5.717, 0.049, 26.486], [0.465, 0.048, 26.485], [4.945, 10.302, 19.995], [6.921, 0.474, 19.737], [4.502, 5.53, 12.495], [9.595, 7.049, 25.011], [7.502, 3.32, 17.595], [2.252, 9.774, 18.859], [3.614, 6.829, 18.558], [9.565, 5.214, 18.062], [7.216, 6.681, 16.154], [5.074, 7.612, 11.142], [7.575, 8.079, 15.138], [2.251, 7.019, 16.584], [9.788, 10.238, 17.108], [10.215, 3.792, 17.49], [5.132, 4.859, 17.841], [7.784, 8.03, 18.936], [1.797, 3.027, 22.617], [2.904, 2.412, 17.678], [3.378, 2.722, 16.121], [0.364, 5.444, 12.62], [9.428, 3.23, 22.809], [8.962, 8.628, 17.897], [4.736, 8.165, 16.38], [3.153, 4.383, 15.844], [0.683, 8.906, 16.663], [3.428, 6.904, 14.423], [0.771, 6.3, 11.371], [1.221, 6.335, 21.434], [4.159, 0.244, 17.158], [9.192, 0.026, 15.673], [0.316, 2.023, 20.322], [3.28, 2.287, 20.507], [2.704, 9.641, 14.427], [0.247, 1.072, 17.574], [5.894, 3.225, 17.66], [0.816, 3.734, 12.082], [0.735, 6.532, 13.998], [5.521, 8.195, 13.593], [6.53, 0.261, 21.869], [6.568, 6.977, 17.748], [5.371, 9.7, 16.668], [2.992, 3.53, 21.618], [4.302, 7.218, 12.865], [8.477, 0.635, 18.36], [5.106, 6.286, 19.223], [1.813, 7.064, 22.817]]}, "structure_after_r2SCAN": {"cell_angstrom": [10.5, 10.5, 32.0], "elements": "O O O O Si O O Si O O O Si O O Si O O Si O O O O O O O O O O Si O Si O Si O O Si O Si O O O O Si O Si O O Si O O Si Si Si O O Si O O O O O Si Si O Si Si O Si Si Si O O O O O O O O O O O Hf Hf O Hf Hf O O O O O O O O O O O O O Hf O Hf O Hf O O O Hf O O O O Hf O O O O O Hf O Hf O Hf Hf Hf Hf Hf Hf Hf Hf O O O Hf Hf O O Hf O O O Hf O Hf O O O V V O O O V O O V O O V V O O O O O O O V O O O O O O V O O O O O V V V O V O", "tags": "101111010100111100110011010010011000100010010101010101110000000101001001112111112221212111222121222222121211122211112212112111112122122222221112111111111111111111111111111111111111111111", "positions_angstrom": [[1.173, 2.212, 9.792], [8.316, 8.392, 5.638], [5.283, 3.271, 11.671], [1.496, 0.516, 12.618], [2.742, 0.581, 13.641], [9.104, 5.239, 12.595], [6.318, 6.711, 5.46], [4.751, 1.777, 11.503], [1.421, 1.264, 5.713], [6.221, 10.256, 15.042], [6.534, 1.057, 6.138], [5.37, 5.598, 6.151], [3.836, 1.76, 10.126], [4.438, 5.133, 9.812], [8.411, 8.971, 11.719], [6.556, 9.559, 17.798], [9.181, 1.003, 5.78], [1.27, 0.757, 9.01], [7.554, 9.838, 12.795], [2.572, 1.731, 14.804], [0.269, 9.429, 5.914], [5.67, 9.144, 5.946], [7.981, 7.48, 12.153], [3.12, 7.381, 9.248], [2.613, 5.385, 7.754], [6.83, 5.252, 11.147], [7.86, 4.992, 8.316], [8.038, 2.604, 7.496], [5.283, 4.811, 11.162], [3.978, 0.631, 5.914], [2.709, 4.539, 6.37], [9.007, 6.246, 10.138], [3.624, 8.196, 10.539], [3.137, 3.019, 6.667], [5.168, 0.045, 8.212], [8.206, 8.943, 8.538], [0.992, 10.147, 10.141], [0.126, 0.5, 6.297], [1.202, 4.577, 5.778], [2.591, 0.856, 8.084], [4.045, 1.122, 12.807], [9.595, 8.329, 7.96], [6.825, 8.054, 6.221], [3.634, 9.72, 10.123], [2.78, 1.459, 6.582], [5.779, 0.653, 10.835], [8.992, 4.563, 5.976], [8.184, 6.028, 11.512], [10.44, 6.802, 5.986], [9.902, 1.407, 11.434], [10.389, 5.257, 6.459], [0.344, 0.088, 11.591], [3.793, 6.082, 8.595], [9.967, 9.314, 12.057], [9.487, 3.672, 10.11], [6.834, 9.135, 14.05], [3.939, 5.173, 5.482], [8.042, 10.459, 7.973], [7.034, 8.044, 7.85], [0.086, 0.824, 7.909], [4.993, 6.322, 7.552], [9.786, 8.22, 6.344], [7.77, 4.099, 6.966], [8.134, 9.11, 10.137], [9.235, 4.966, 9.185], [4.629, 0.391, 9.666], [6.305, 4.276, 6.308], [5.329, 0.082, 6.589], [0.11, 2.78, 10.879], [7.97, 1.132, 6.861], [10.423, 5.112, 8.093], [2.875, 7.939, 11.987], [8.73, 5.715, 16.311], [8.176, 1.922, 20.368], [5.818, 6.986, 26.238], [10.32, 5.634, 21.597], [7.01, 3.565, 22.098], [7.586, 6.032, 21.69], [2.419, 4.979, 20.642], [0.453, 6.195, 17.978], [8.581, 1.734, 24.475], [1.861, 8.731, 25.864], [4.447, -0.018, 24.764], [5.964, 7.536, 19.798], [9.695, 3.484, 24.764], [9.709, 2.211, 18.606], [5.859, 5.229, 24.282], [9.176, 4.166, 19.297], [4.191, 10.119, 22.695], [4.94, 7.095, 22.599], [8.26, 6.98, 26.29], [3.008, -0.018, 26.288], [3.332, 5.232, 24.476], [5.092, 5.12, 20.237], [0.568, 6.984, 26.236], [4.386, 3.764, 22.52], [5.818, 3.482, 26.239], [0.611, 8.73, 24.279], [3.009, 3.482, 26.292], [1.86, 5.232, 25.864], [8.26, -0.019, 26.288], [7.113, 8.731, 25.865], [6.093, 5.8, 15.218], [1.861, 1.73, 25.864], [3.512, 8.47, 20.898], [0.609, 5.232, 24.278], [9.354, 0.416, 22.612], [2.478, 8.975, 22.45], [5.181, 2.615, 15.92], [3.332, 1.733, 24.475], [8.583, 8.731, 24.475], [8.58, 5.233, 24.474], [1.713, 7.982, 14.858], [5.744, 1.991, 18.593], [7.945, 9.115, 20.018], [1.113, 7.504, 20.062], [8.26, 3.483, 26.291], [5.859, 1.724, 24.282], [5.852, 5.344, 22.205], [0.608, 1.723, 24.28], [8.694, 4.479, 21.244], [1.492, 10.469, 21.843], [7.112, 1.73, 25.866], [5.308, 8.974, 21.51], [1.796, 7.948, 18.197], [0.412, 1.557, 22.001], [4.157, 6.126, 16.155], [3.555, 0.729, 18.894], [4.446, 3.483, 24.768], [7.685, 1.655, 22.431], [3.009, 6.982, 26.289], [5.86, 8.73, 24.281], [8.596, 6.528, 19.137], [9.697, -0.017, 24.763], [7.112, 5.232, 25.866], [3.332, 8.732, 24.474], [0.568, 3.484, 26.234], [4.447, 6.984, 24.765], [5.819, -0.017, 26.237], [0.568, -0.018, 26.236], [5.044, 10.276, 19.783], [7.039, 0.427, 19.537], [4.614, 5.554, 12.468], [9.697, 6.983, 24.762], [7.615, 3.229, 17.232], [2.307, 9.756, 18.7], [3.732, 6.782, 18.406], [9.694, 5.164, 17.813], [7.344, 6.639, 15.945], [5.059, 7.664, 11.061], [7.701, 8.076, 14.976], [2.385, 7.016, 16.442], [9.877, 10.194, 16.88], [10.38, 3.75, 17.248], [5.285, 4.828, 17.621], [7.904, 7.987, 18.736], [1.876, 3.012, 22.37], [2.993, 2.417, 17.549], [3.407, 2.725, 15.98], [0.376, 5.362, 12.615], [9.514, 3.149, 22.564], [9.013, 8.576, 17.615], [4.829, 8.143, 16.231], [3.187, 4.389, 15.686], [0.773, 8.854, 16.525], [3.48, 6.92, 14.286], [0.794, 6.196, 11.353], [1.326, 6.256, 21.205], [4.232, 0.223, 17.002], [9.309, -0.046, 15.425], [0.432, 1.978, 20.065], [3.415, 2.241, 20.307], [2.759, 9.628, 14.332], [0.358, 1.03, 17.301], [6.014, 3.172, 17.395], [0.775, 3.644, 12.102], [0.775, 6.433, 13.975], [5.594, 8.221, 13.505], [6.65, 0.185, 21.635], [6.681, 6.922, 17.516], [5.449, 9.673, 16.534], [3.094, 3.498, 21.389], [4.384, 7.247, 12.77], [8.604, 0.586, 18.132], [5.246, 6.237, 19.0], [1.903, 6.971, 22.598]]}, "notes_on_the_results": {"note": "This is one small cell. Its step scatters from cell to cell by 0.6 to 1.2 V, depending on the layer, so only the mean of many is a prediction. A state's shares are as the DFT code divides it among the atoms, and another division would give other shares. In 27 of the 111 cells in the mean, cutting 3 bonds or fewer would part the two films. The other 84 have a mean shift of −0.61 ± 0.08 V."}, "run_times": ["melt and quench of 2 cells with the learned potential PET-MAD, 64 runs (186 atoms): 2,496 to 8,073 s each on 4 vCPUs (AMD EPYC, Intel Xeon).", "r²SCAN relaxation, 127 runs (186 atoms): 136 to 1,476 s each on 16 vCPUs (AMD EPYC, Intel Xeon).", "HSE06 single point, 4 runs (186 atoms): 783 to 1,793 s each on 16 vCPUs (AMD EPYC, Intel Xeon)."]}